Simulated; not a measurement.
{"formula": "TiRh5As", "space_group": "P4/mmm", "property": "relaxed structure and formation energy", "method": {"name": "r²SCAN", "program": "dft", "known_error": "On alloys and other crystals with few anions or none in our tests, it missed measured formation enthalpies by 0.05 eV per atom and volumes by 1.5% on average. Its competing phases and elements may have used any of our builds. Put on one zero, their energies agreed within 0.13 meV per atom in nine of ten, but about one magnetic run in fifty ended in another state."}, "notes": ["A learned potential took the relaxation's first steps, and DFT finished it. No distortion of lower symmetry was looked for, except any that an order of spins or orbitals brings, so the crystal may be unstable against one.", "The hull is built from a list of measured and predicted phases of these elements, in the same method. Most of those were relaxed by a learned potential and then loosely by DFT, which in a few left the potential's cell as it was.", "In our tests the cohesive energies of 22 transition metals missed by 0.4 eV per atom on average, and a compound carries its elements' errors in proportion.", "The states at the Fermi level are averaged over about 0.1 eV.", "A label such as Rh1 counts that element's sites, in the structure's order.", "The formation energy is relative to ω-Ti (lower in r²SCAN than its usual form), fcc Rh and black As (not its usual form).", "Our list of phases has no other structure of this formula, so none was compared."], "values": {"formation_energy_eV_per_atom": -0.566, "energy_above_hull_meV_per_atom": 43, "cohesive_energy_eV_per_atom": 5.53, "band_gap_eV": 0.0, "states_at_fermi_level_per_eV_per_atom": 0.58, "unenhanced_sommerfeld_coefficient_mJ_per_K2_per_mol_of_atoms": 1.37, "density_g_per_cm3": 10.33, "volume_Å3_per_atom": 14.63, "magnetic_order": "none", "dimensions_of_bonding": 3, "is_polar": false, "nearest_neighbours_Å": {"Rh–As": 2.46, "Rh–Rh": 2.7, "Ti–Rh": 2.7}, "neighbours": {"Ti": "12 Rh (8 at 2.70 and 4 at 2.76 Å) [cuboctahedron]", "Rh1": "8 Rh at 2.70 Å and 4 Ti at 2.76 Å [cuboctahedron]", "Rh2": "2 As at 2.46 Å, 2 Ti at 2.70 Å and 7 Rh (2 at 2.70, 4 at 2.76 and 1 at 3.00 Å)", "As": "8 Rh at 2.46 Å [AsRh₈ cube]"}, "shortest_distances_of_other_pairs_Å": {"Ti–Ti": 3.9}, "lowest_mixture_of_other_formulas": [{"formula": "TiRh3", "space_group": "Pm-3m", "share_of_atoms": 0.571, "formation_energy_eV_per_atom": -0.671, "structure_is_from": "the Materials Project"}, {"formula": "Rh2As", "space_group": "Fm-3m", "share_of_atoms": 0.429, "formation_energy_eV_per_atom": -0.525, "structure_is_from": "the Materials Project"}], "energy_above_that_mixture_meV_per_atom": 43}, "structure": {"cell": {"a": 3.902, "c": 6.728}, "sites": [["Ti", "1a", 0, 0, 0], ["Rh", "1c", 0.5, 0.5, 0], ["Rh", "4i", 0, 0.5, 0.277], ["As", "1d", 0.5, 0.5, 0.5]], "relaxed_in": "r²SCAN", "before_relaxation": {"source": "a calculated one from the Alexandria database", "space_group": "P4/mmm", "cell": {"a": 3.935, "c": 6.795}, "sites": [["Ti", "1a", 0, 0, 0], ["Rh", "1c", 0.5, 0.5, 0], ["Rh", "4i", 0, 0.5, 0.2776], ["As", "1d", 0.5, 0.5, 0.5]]}}, "notes_on_the_results": {"notes": ["No lower state came from starting with parallel spins."]}, "run_times": {"relaxation_and_ground_state": ["The learned potential PET-MAD, first guess at the structure, which DFT may not use (7 atoms): 9 s on 4 vCPUs (AMD EPYC).", "r²SCAN single point, 5 runs (7 atoms): from 5 s (300 k-points, light settings) to 9 s (810 k-points) on 4 vCPUs (AMD EPYC), summing to 37 s.", "r²SCAN relaxation (7 atoms, 384 k-points, 5 steps): 15 s on 4 vCPUs (AMD EPYC).", "r²SCAN relaxation (7 atoms, 810 k-points, 4 steps): 8 s on 16 vCPUs (AMD EPYC).", "r²SCAN single point with band energies (7 atoms, 392 k-points, bands at 205 k-points): 10 s on 4 vCPUs (AMD EPYC).", "Together these used 6.9 vCPU-minutes."]}}